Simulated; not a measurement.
{"formula": "NaNbTe2", "space_group": "P6_3/mmc", "property": "effective masses", "method": {"name": "r²SCAN+rVV10 without spin–orbit coupling or phonons, as the bare bands' conductivity masses, averaged over each edge's carriers at 300 K", "program": "The DFT code and BoltzTraP2 26.3.1", "known_error": "In our tests against HSE06 with spin–orbit coupling, r²SCAN's mean masses were 8% off for the electrons of 12 semiconductors and 13% off for the holes of nine, which were mostly too light."}, "notes": ["A carrier's mass is the harmonic mean over directions.", "The distance to the next band is the least at one k-point, among the states within 0.1 eV of the edge.", "Spin–orbit coupling on its heavy atoms can change the masses markedly.", "Coordinates of k are in the reciprocal axes of the conventional cell.", "The remaining notes are on the crystal's structure and ground state.", "Without spin–orbit coupling, a narrow gap in r²SCAN+rVV10 of a compound of Sb, Te, Hg or Tl can be too wide as well as too narrow."], "structure": {"cell": {"a": 3.801, "c": 16.023}, "sites": [["Na", "2a", 0, 0, 0], ["Nb", "2b", 0, 0, 0.25], ["Te", "4f", "1/3", "2/3", 0.1401]], "relaxed_in": "r²SCAN+rVV10", "starting_structure": "a calculated one from the Alexandria database"}, "values": {"electron_mass_mₑ": 0.56, "electron_masses_by_direction_mₑ": {"in the ab plane": 0.72, "along c": 0.4}, "electron_density_of_states_mass_mₑ": 1.9, "effective_density_of_conduction_states_at_300_K_per_cm3": 6.4e+19, "conduction_bottom_at": "near k = (0.18, 0.18, 0)", "distance_to_the_next_conduction_band_eV": 0.45, "hole_mass_mₑ": 0.82, "hole_masses_by_direction_mₑ": {"in the ab plane": 0.97, "along c": 0.63}, "hole_density_of_states_mass_mₑ": 1.0, "effective_density_of_valence_states_at_300_K_per_cm3": 2.5e+19, "valence_top_at": "Γ", "distance_to_the_next_valence_band_eV": 0.0}, "ground_state": {"method": "r²SCAN+rVV10", "program": "dft", "energy_above_hull_meV_per_atom": 4, "magnetic_order": "none"}, "run_times": {"this_property": ["r²SCAN+rVV10 single point with band energies, 2 runs (8 atoms, 128 k-points): 10 s (bands at 32 k-points) and 14 s (bands at 1 k-point) on 4 vCPUs (Intel Xeon).", "r²SCAN+rVV10 single point with band energies, 5 runs (8 atoms, 128 k-points): from 5 s (bands at 246 k-points) to 13 s (bands at 320 k-points) on 16 vCPUs, summing to 44 s.", "BoltzTraP2, band interpolation and Boltzmann transport (8 atoms, 4 bands, 540 irreducible k-points): 37 s on 4 vCPUs (AMD EPYC).", "Together these used 16 vCPU-minutes."]}}